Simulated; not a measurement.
{"formula": "La2MgIr2", "space_group": "Immm", "property": "optical response and colour of a metal", "method": {"name": "r²SCAN", "program": "dft", "known_error": "In our tests on 21 metals, its reflectance near 633 nm missed the measured one by 4 percentage points in the median, but by 19 to 28 in copper, TiN and AuAl₂, and in an earlier test by 38 in VN."}, "notes": ["The spectrum is that of independent particles, without local fields or spin–orbit coupling. The free electrons' damping isn't calculated, but taken as 0.1 eV. The transitions between bands are smeared by 0.1 eV, and their lifetimes, which would smooth peaks and dips, are left out.", "A reflectance is a flat surface's at normal incidence, and the colour is that of its mirror reflection in daylight. They and ε are means over polarisations. The film is free-standing and has that mean ε, and the sunlight is AM1.5G. The sphere is far smaller than the wavelength, and a value for a range is a mean over photon energy. The dip is the lowest clear local minimum from 390 to 750 nm, and its place is only rough.", "r²SCAN misplaces the f levels of La, so the transitions from or to them are unreliable.", "The lowest plasmon is taken as the first energy at which ε₁ rises through zero with an ε₂ under 2, or under 5 if that zero is sharp. The strongest peak of energy loss can lie far higher. Over 8 eV ε₁ often grazes zero, so the plasmon can be many eV wide, and another zero could have counted. Its energy hasn't been tested against measurement."], "caution": "The crystal's structure or ground state is in some doubt; see the notes after the results.", "structure": {"cell": {"a": 4.357, "b": 6.084, "c": 8.691}, "sites": [["La", "4i", 0, 0, 0.3019], ["Mg", "2b", 0, 0.5, 0.5], ["Ir", "4g", 0, 0.2638, 0]], "relaxed_in": "r²SCAN", "starting_structure": "a calculated one from the Alexandria database"}, "values": {"unscreened_plasma_energy_of_free_electrons_eV": 3.93, "least_unscreened_plasma_energy_over_polarisations_eV": 3.69, "polarisation_of_plasmon_and_onset": "along a", "lowest_plasmon_eV": 11.75, "interband_onset_eV": null, "reflectance_percent": {"450 nm": 47, "550 nm": 44, "633 nm": 46, "650 nm": 47}, "permittivity_at_633_nm": {"ε1": 4.4, "ε2": 16}, "dip_in_reflectance": {"wavelength_nm": 490, "reflectance_percent": 44}, "interband_ε2": {"0.5 eV": 42, "0.75 eV": 32, "1 eV": 22, "1.25 eV": 18, "1.5 eV": 17, "2 eV": 16, "3 eV": 18, "5 eV": 8.7}, "colour_CIELAB": {"L*": 73, "a*": 3, "b*": -2, "C*": 3}, "sunlight_absorbed_by_an_opaque_piece_percent": 48, "daylight_through_a_10_nm_film_percent": 29, "width_of_hyperbolic_range_eV": 0.0, "absorption_of_a_small_sphere_in_water_um2_per_um3": {"400 to 700 nm": 12, "700 to 1350 nm": 6.8}, "mean_interband_ε2_from_800_to_2500_nm": 25}, "ground_state": {"method": "r²SCAN", "program": "dft", "energy_above_hull_meV_per_atom": 39, "magnetic_order": "none"}, "notes_on_the_results": {"notes": ["The free electrons' plasma energy is 3.93 eV (4.3 along a, 3.8 along b and 3.7 along c). The plasmon is given for light polarised along a, where the crystal conducts best. That polarisation's ε₁ first rises through zero at 1.82 eV, but with an ε₂ of 14 that is too damped to count as a plasmon. The lowest zero that is sharp, or has little loss, is the plasmon at 11.75 eV.", "Up to 8 eV, the mean ε₂ of the transitions between bands has a local peak of 18 at 2.9 eV. For light polarised along a, the ε₂ of the transitions between bands is already over 1 at 0.3 eV, the lowest energy that is looked at, so no onset is given. A clear window, in which it stays under 1 just above the plasmon, is looked for only where the plasmon lies under 5 eV.", "At 633 nm, depending on the polarisation, it reflects 44% along a, 52% along b and 43% along c, a contrast of 10 points by the unrounded values.", "The absorption of a small sphere of it in water has no strong, clear peak between 0.5 and 5 eV, but rises to 66 μm² per μm³ by 5 eV. The sphere's plasmon needs ε₁ near −3.5 and a small ε₂.", "From 2.95 eV to 3.78 eV, ε₁ is negative for one polarisation and positive for another, and that is the widest of several such stretches. But to count as hyperbolic it has to be larger in size than ε₂ in both, and no such range is 0.05 eV wide. Within that stretch it comes nearest at 3.29 eV, where ε is 1.5 + 16i along a, −5.2 + 16i along b and 6.7 + 21i along c.", "The remaining notes are on the crystal's structure and ground state.", "Another structure of this formula, one from Alexandria in space group C2/c, lies 10 meV per atom below the crystal."]}, "run_times": {"this_property": ["r²SCAN single point with independent-particle optics (5 atoms, 576 k-points, 288-point k-mesh for the optics, 101 bands, k·p interpolation between the k-points): 60 s on 4 vCPUs (AMD EPYC)."]}}